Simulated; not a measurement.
{"formula": "YHfCo2Zn", "space_group": "Imm2", "property": "relaxed structure and formation energy", "method": {"name": "r²SCAN", "program": "dft", "known_error": "On magnetic metals in our tests, it missed measured formation enthalpies by 0.08 eV per atom and volumes by 2% on average. Its competing phases and elements may have used any of our builds. Put on one zero, their energies agreed within 0.13 meV per atom in nine of ten, but about one magnetic run in fifty ended in another state."}, "notes": ["A learned potential took the relaxation's first steps, and DFT finished it. No distortion of lower symmetry was looked for, except any that an order of spins or orbitals brings, so the crystal may be unstable against one.", "The values with spin–orbit coupling rest on a further run, with no atom moved and the spins started along c. All the others leave it out.", "The hull is built from a list of measured and predicted phases of these elements, in the same method. Most of those were relaxed by a learned potential and then loosely by DFT, which in a few left the potential's cell as it was.", "In our tests the cohesive energies of 22 transition metals missed by 0.4 eV per atom on average, and a compound carries its elements' errors in proportion.", "The states at the Fermi level are averaged over about 0.1 eV.", "Our list of phases has no other structure of this formula, so none was compared.", "r²SCAN puts the magnetic metals Cr, Fe and Co too low in energy beside many of their compounds, so one that has been made can seem unstable, most of all where that element is among its competing phases. In our tests, the formation energies of CoSb, Co₂P, Zr₂Co, HfCo₂, FeGe, FeSi and Cr₃Si lay about 0.1 to 0.2 eV per atom above measured ones, but those of Pt's alloys with Cr or Fe (CrPt₃, FePt, FePt₃ and Fe₃Pt) lay about as far below.", "r²SCAN can give a metal moments that are too large, or that the real one lacks, and can choose the wrong order."], "values": {"formation_energy_eV_per_atom": -0.186, "energy_above_hull_meV_per_atom": 158, "cohesive_energy_eV_per_atom": 4.47, "band_gap_eV": 0.0, "states_at_fermi_level_per_eV_per_atom": 0.54, "unenhanced_sommerfeld_coefficient_mJ_per_K2_per_mol_of_atoms": 1.26, "density_g_per_cm3": 8.94, "volume_Å3_per_atom": 16.75, "magnetic_order": "antiferromagnetic", "kind_of_order_is_decided_in_this_method": true, "net_moment_μB_per_formula_unit": 0.0, "formation_energy_with_spin_orbit_eV_per_atom": -0.188, "band_gap_with_spin_orbit_eV": 0.0, "states_at_fermi_level_with_spin_orbit_per_eV_per_atom": 0.54, "dimensions_of_bonding": 3, "is_polar": true, "nearest_neighbours_Å": {"Co–Co": 2.24, "Co–Zn": 2.56, "Y–Co": 2.69, "Hf–Co": 2.7}, "neighbours": {"Y": "6 Co (2 at 2.69 and 4 at 2.85 Å), 4 Zn (2 at 3.07 and 2 at 3.08 Å) and 5 Hf (1 at 3.23 and 4 at 3.40 Å)", "Hf": "6 Co (2 at 2.70 and 4 at 2.85 Å), 4 Zn (2 at 3.00 and 2 at 3.12 Å) and 5 Y (1 at 3.23 and 4 at 3.40 Å)", "Co": "1 Co at 2.24 Å, 2 Zn at 2.56 Å, 3 Y (1 at 2.69 and 2 at 2.85 Å) and 3 Hf (1 at 2.70 and 2 at 2.85 Å)", "Zn": "4 Co at 2.56 Å, 4 Hf (2 at 3.00 and 2 at 3.12 Å) and 4 Y (2 at 3.07 and 2 at 3.08 Å)"}, "lowest_mixture_of_other_formulas": [{"formula": "HfCo", "space_group": "Pm-3m", "share_of_atoms": 0.4, "formation_energy_eV_per_atom": -0.412, "structure_is_from": "the Materials Project"}, {"formula": "Y3Co8", "space_group": "Im-3m", "share_of_atoms": 0.275, "formation_energy_eV_per_atom": -0.14, "structure_is_by_analogy": true}, {"formula": "YZn2", "space_group": "Imma", "share_of_atoms": 0.225, "formation_energy_eV_per_atom": -0.453, "structure_is_by_analogy": true}, {"formula": "YZn", "space_group": "Pm-3m", "share_of_atoms": 0.1, "formation_energy_eV_per_atom": -0.385, "structure_is_from": "the Materials Project"}], "energy_above_that_mixture_meV_per_atom": 158}, "structure": {"cell": {"a": 4.126, "b": 5.275, "c": 7.694}, "sites": [["Y", "2a", 0, 0, 0], ["Hf", "2a", 0, 0, 0.42], ["Co", "4d", 0, 0.2873, 0.7109], ["Zn", "2b", 0, 0.5, 0.2036]], "relaxed_in": "r²SCAN", "before_relaxation": {"source": "a calculated one from the Open Quantum Materials Database", "space_group": "Imm2", "cell": {"a": 4.019, "b": 5.356, "c": 7.755}, "sites": [["Y", "2a", 0, 0, 0], ["Hf", "2a", 0, 0, 0.4176], ["Co", "4d", 0, 0.286, 0.7138], ["Zn", "2b", 0, 0.5, 0.2029]]}}, "notes_on_the_results": {"notes": ["The formation energy is relative to hcp Y (ferromagnetic in r²SCAN, unlike the real metal; the moments lower that metal by about 40 meV per Y atom), hcp Hf, ferromagnetic fcc Co (lower in r²SCAN than its usual form) and hcp Zn."]}, "run_times": {"relaxation_and_ground_state": ["The learned potential PET-OMat, first guess at the structure, which DFT may not use (5 atoms): 10 s on 4 vCPUs (AMD EPYC).", "r²SCAN single point, 5 runs: from 11 s (5 atoms, 576 k-points, light settings) to 55 s (5 atoms, 1,152 k-points, spin-polarised) on 4 vCPUs, summing to 3.0 min.", "r²SCAN single point, 5 runs (10 atoms, spin-polarised): from 18 s to 34 s (both of those: 288 k-points, light settings) on 16 vCPUs, summing to 2.0 min.", "r²SCAN relaxation, 2 runs (576 k-points, spin-polarised): 21 s (5 atoms, 6 steps) and 40 s (10 atoms, 5 steps) on 16 vCPUs (AMD EPYC).", "r²SCAN single point, 2 runs (spin-polarised, light settings): 2.4 min (10 atoms, 288 k-points) and 3.4 min (5 atoms, 576 k-points) on 4 vCPUs.", "r²SCAN single point, 2 runs (10 atoms, 288 k-points, spin-polarised, light settings): 40 s to 2.9 min each on 16 vCPUs.", "r²SCAN single point with band energies (10 atoms, 576 k-points, bands at 240 k-points, spin-polarised): 40 s on 16 vCPUs (AMD EPYC).", "r²SCAN single point with density of states (10 atoms, 120 k-points, 960-point k-mesh for the density of states, spin-polarised): 24 s on 16 vCPUs (AMD EPYC).", "r²SCAN+SOC single point with density of states (10 atoms, 120 k-points, 960-point k-mesh for the density of states): 36 s on 16 vCPUs (AMD EPYC).", "Together these used 2.8 vCPU-hours."]}}